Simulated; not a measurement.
{"formula": "Ba8SrCa3W4O24", "space_group": "P-1", "property": "band gap", "method": {"name": "HSE06, without phonons or spin–orbit coupling, but for the values that name the coupling", "program": "dft"}, "notes": ["Whether the gap is direct is left open, since the calculated cell is nearly 4 copies of a smaller one, whose bands it folds together.", "The change that spin–orbit coupling makes to the gap is from HSE06 made self-consistent with it."], "values": {"band_gap_eV": 4.35, "gap_type": null, "least_direct_gap_eV": null, "band_gap_with_spin_orbit_eV": 4.34}, "structure": {"cell": {"a": 5.946, "b": 10.405, "c": 10.324, "alpha": 80.79, "beta": 73.3, "gamma": 89.97}, "sites": [["Ba", "2i", 0.0655, 0.6829, 0.8743], ["Ba", "2i", 0.1928, 0.0638, 0.6203], ["Ba", "2i", 0.3131, 0.4377, 0.3755], ["Ba", "2i", 0.4356, 0.8051, 0.1285], ["Sr", "1a", 0, 0, 0], ["Ca", "1e", 0.5, 0.5, 0], ["Ca", "2i", 0.2484, 0.7511, 0.5005], ["W", "2i", 0.1257, 0.3782, 0.7474], ["W", "2i", 0.3705, 0.1266, 0.252], ["O", "2i", 0.0621, 0.2116, 0.8641], ["O", "2i", 0.0802, 0.6717, 0.3515], ["O", "2i", 0.1211, 0.1972, 0.3836], ["O", "2i", 0.1389, 0.5555, 0.127], ["O", "2i", 0.1414, 0.0839, 0.1666], ["O", "2i", 0.1891, 0.5469, 0.6328], ["O", "2i", 0.3106, 0.9571, 0.3693], ["O", "2i", 0.3289, 0.4278, 0.8496], ["O", "2i", 0.3899, 0.9456, 0.8794], ["O", "2i", 0.3894, 0.31, 0.6246], ["O", "2i", 0.4115, 0.8267, 0.6536], ["O", "2i", 0.438, 0.2947, 0.1339]], "relaxed_in": "r²SCAN", "starting_structure": "a calculated one from the Materials Project"}, "ground_state": {"method": "r²SCAN", "program": "dft", "energy_above_hull_meV_per_atom": 2, "band_gap_eV": 3.34, "band_gap_with_spin_orbit_eV": 3.32, "magnetic_order": "none"}, "notes_on_the_results": {"on_the_method": {"known_error": "In our tests on 35 oxides of early transition metals to which it gave over 4 eV, HSE06's gap was always wider than the measured one, mostly an edge of absorption, by 1.0 eV on average."}}, "run_times": {"this_property": ["HSE06 single point with band energies, 2 runs (40 atoms, 12 k-points): 29 s (bands at 2 k-points) and 34 s (bands at 5 k-points) on 32 vCPUs (AMD EPYC).", "HSE06+SOC single point with band energies (40 atoms, 12 k-points, bands at 2 k-points): 3.8 min on 32 vCPUs (AMD EPYC).", "Together these used 2.6 vCPU-hours."]}}